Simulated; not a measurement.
{"material": "Fm-3m HfN(100) on Pnma TiB(210)", "family": "joints between two conductors", "design": {"substrate": "TiB", "film": "HfN", "fit": 1}, "method": "One abrupt interface between two stoichiometric slabs in vacuum, at 0 K, with the film strained to the substrate. Indices are on the axes of each space group's standard setting. Each crystal was relaxed beforehand in r²SCAN+rVV10 in VASP. The learned potential PET-MAD ranked its faces and endings, and with D3 chose the arrangement, and but for magnetic metals and some other magnets set the film's thinning and inner displacements and each slab's far face, which DFT holds as they are. r²SCAN+rVV10 in our DFT code (PAW, 480 eV, dipole correction) relaxed up to 6 Å on each side of the interface, and the same atoms of each slab alone, for up to three pairs of endings. The values are those of the pair with the highest work of separation less the cost of its two cuts, which is the potential's less what the bare slabs gain in DFT.", "check_against_measurements": {"summary": "The works were compared with published values for 30 pairs. The 6 pairs of solid elements, whose values rest on estimated surface energies, were 0.27 J/m² off (root mean square), but the 24 of a metal on a carbide, nitride or boride, mostly measured as liquid drops and then raised by 28% (the median by which the solid metals' calculated surface energies exceed their liquids' measured surface tensions), were 1.3 J/m² too high on average, and their differences hardly beat predicting none (1.15 against 1.26 J/m²). The work functions of 41 faces, nearly all of elements, were 0.31 eV off, and 0.11 eV too low on average. Works between other compounds, and the distance, are unchecked. About a fifth of the library was added after this comparison: most of its magnets, ordered alloys and semimetals, every crystal of over 24 atoms, and those with Pr, Nd or a noble gas.", "properties": {"work of separation": {"bar": "missed, with an error in a change of 1.18 J/m², against a bar of 0.45 and 1.44 for predicting no change", "least_change_taken_as_resolved": "1.45 J/m²"}, "contact potential": {"bar": "missed, with an error in a change of 0.41 eV, against a bar of 0.30 and 0.82 for predicting no change", "least_change_taken_as_resolved": "0.45 eV"}}}, "warnings": ["Nothing tests whether the two crystals would react, or whether this interface could be grown. Other faces, endings or oxygen contents can give very different values."], "substrate": {"formula": "TiB", "space_group": "Pnma", "lattice_lengths_A": [6.101, 3.047, 4.554], "face": "(210)", "cells_in_the_ending": 1, "outer_planes_before_relaxing": "Ti₂B₂, Ti₂B₂ at 0.7 Å, Ti₂B₂ at 2.2 Å, Ti₂B₂ at 2.9 Å", "bare_work_function_eV": 4.32}, "film": {"formula": "HfN", "space_group": "Fm-3m", "lattice_lengths_A": [4.514, 4.514, 4.514], "face": "(100)", "cells_in_the_ending": 1, "outer_planes_before_relaxing": "HfN, HfN at 2.3 Å", "note": "The lattice lengths are the unstrained crystal's, and the bare levels the strained film's.", "bare_work_function_eV": 2.41}, "fit": "4 cells of HfN(100) on 1 of TiB(210), with [001] along [001], in 39.3 Å² and 96 atoms; the film is strained by +0.9% and −4.5% in the plane and +0.8% along its normal", "values": {"work_of_separation_J_per_m2": 3.92, "shortest_distance_across_A": 2.3, "contact_potential_eV": -1.92}, "standard_errors": {}, "definitions": {"work_of_separation_J_per_m2": "The energy to part the interface into two relaxed slabs, with the film still strained.", "shortest_distance_across_A": "The shortest distance between an atom of the substrate and one of the film.", "contact_potential_eV": "The film's work function less the substrate's, on the bare faces that join."}, "search": ["the learned potential PET-MAD, with D3's dispersion, relaxed 32 placings, and has a work of separation of 3.88 J/m² for this one", "TiB ends, before relaxing and in one cell of its face, in Ti₂B₂, Ti₂B₂ at 0.7 Å, Ti₂B₂ at 2.2 Å, Ti₂B₂ at 2.9 Å", "HfN ends, before relaxing and in one cell of its face, in HfN, HfN at 2.3 Å"], "other_endings": [], "bonding": "shortest distance across 2.30 Å (N–Ti, the film's atom first); contacts within 1.17 times their covalent radii and 0.7 Å of both atoms' shortest: N–Ti 5.1 per nm² at 2.30 Å, Hf–B 10.2 per nm² at 2.30–2.57 Å, Hf–Ti 15.3 per nm² at 2.78–3.08 Å", "structure": {"cell_A": [[4.554, 0.0, 0.0], [0.0, 8.623, 0.0], [0.0, 0.0, 38.4]], "symbols": "B B Ti Ti Ti Ti B B B B Ti Ti Ti Ti B B B B Ti Ti Ti Ti B B B B Ti Ti Ti Ti B B B B Ti Ti Ti Ti B B B B Ti Ti Ti Ti B B Hf N Hf N Hf N Hf N Hf N Hf N Hf N Hf N Hf N Hf N Hf N Hf N Hf N Hf N Hf N Hf N Hf N Hf N Hf N Hf N Hf N Hf N Hf N Hf N", "substrate_atoms": 48, "positions_from_the_learned_potential_A": [[1.78, 4.7, 6.77], [0.5, 0.39, 6.77], [0.6, 6.72, 6.83], [1.68, 2.41, 6.83], [3.98, 4.13, 7.32], [2.85, 8.44, 7.32], [2.69, 6.06, 7.44], [4.14, 1.75, 7.44], [1.82, 6.9, 8.8], [0.46, 2.58, 8.79], [0.57, 0.23, 9.02], [1.71, 4.54, 9.02], [4.0, 6.25, 9.42], [2.83, 1.94, 9.42], [2.73, 8.23, 9.62], [4.1, 3.92, 9.62], [1.83, 0.42, 10.95], [0.45, 4.73, 10.95], [0.56, 2.39, 11.13], [1.71, 6.7, 11.14], [4.0, 8.4, 11.58], [2.83, 4.09, 11.58], [2.73, 1.75, 11.76], [4.1, 6.07, 11.76], [1.82, 2.57, 13.1], [0.46, 6.88, 13.1], [0.56, 4.54, 13.27], [1.71, 0.23, 13.27], [3.99, 1.93, 13.72], [2.84, 6.25, 13.72], [2.72, 3.91, 13.9], [4.11, 8.22, 13.9], [1.8, 4.72, 15.25], [0.47, 0.41, 15.25], [0.54, 6.7, 15.42], [1.74, 2.39, 15.42], [4.0, 4.09, 15.81], [2.83, 8.4, 15.81], [2.67, 6.05, 16.06], [4.16, 1.74, 16.06], [1.74, 6.91, 17.43], [0.53, 2.6, 17.43], [0.61, 0.26, 17.66], [1.67, 4.57, 17.65], [3.87, 6.34, 17.98], [2.95, 2.02, 17.98], [2.8, 8.29, 17.94], [4.04, 3.98, 17.95], [1.14, 0.09, 31.4], [3.41, 0.09, 31.63], [3.41, 0.09, 29.23], [1.13, 0.09, 29.24], [1.13, 0.09, 26.97], [3.41, 0.09, 26.97], [3.41, 0.09, 24.7], [1.13, 0.09, 24.71], [1.1, 0.09, 22.44], [3.38, 0.08, 22.42], [3.39, 0.06, 20.13], [1.02, 0.12, 20.22], [1.14, 4.4, 31.4], [3.41, 4.4, 31.63], [3.41, 4.4, 29.23], [1.13, 4.4, 29.24], [1.13, 4.4, 26.97], [3.41, 4.4, 26.97], [3.41, 4.4, 24.7], [1.14, 4.4, 24.71], [1.16, 4.4, 22.44], [3.43, 4.39, 22.42], [3.42, 4.37, 20.13], [1.24, 4.43, 20.23], [3.41, 2.24, 31.4], [1.13, 2.24, 31.63], [1.13, 2.24, 29.23], [3.41, 2.24, 29.24], [3.41, 2.24, 26.97], [1.13, 2.24, 26.97], [1.13, 2.24, 24.7], [3.41, 2.24, 24.7], [3.37, 2.24, 22.43], [1.09, 2.25, 22.36], [0.95, 2.29, 19.93], [3.25, 2.19, 20.19], [3.41, 6.56, 31.4], [1.13, 6.56, 31.63], [1.13, 6.55, 29.23], [3.41, 6.55, 29.24], [3.41, 6.56, 26.97], [1.13, 6.56, 26.97], [1.14, 6.56, 24.7], [3.41, 6.55, 24.7], [3.45, 6.55, 22.43], [1.17, 6.56, 22.36], [1.31, 6.6, 19.93], [3.57, 6.5, 20.19]], "relaxed_positions_A": [[1.78, 4.7, 6.77], [0.5, 0.39, 6.77], [0.6, 6.72, 6.83], [1.68, 2.41, 6.83], [3.98, 4.13, 7.32], [2.85, 8.44, 7.32], [2.69, 6.06, 7.44], [4.14, 1.75, 7.44], [1.82, 6.9, 8.8], [0.46, 2.58, 8.79], [0.57, 0.23, 9.02], [1.71, 4.54, 9.02], [4.0, 6.25, 9.42], [2.83, 1.94, 9.42], [2.73, 8.23, 9.62], [4.1, 3.92, 9.62], [1.83, 0.42, 10.95], [0.45, 4.73, 10.95], [0.56, 2.39, 11.13], [1.71, 6.7, 11.14], [4.0, 8.4, 11.58], [2.83, 4.09, 11.58], [2.73, 1.75, 11.76], [4.1, 6.07, 11.76], [1.82, 2.57, 13.1], [0.46, 6.88, 13.1], [0.56, 4.55, 13.27], [1.72, 0.24, 13.28], [4.0, 1.94, 13.72], [2.83, 6.25, 13.72], [2.72, 3.91, 13.91], [4.11, 8.22, 13.91], [1.81, 4.73, 15.26], [0.47, 0.42, 15.26], [0.54, 6.7, 15.42], [1.74, 2.39, 15.42], [4.0, 4.09, 15.83], [2.83, 8.4, 15.83], [2.66, 6.06, 16.07], [4.17, 1.75, 16.07], [1.74, 6.9, 17.45], [0.54, 2.59, 17.45], [0.58, 0.25, 17.65], [1.69, 4.57, 17.65], [3.86, 6.33, 18.01], [2.97, 2.02, 18.01], [2.8, 8.3, 17.97], [4.03, 3.99, 17.97], [1.14, 0.07, 31.52], [3.42, 0.07, 31.75], [3.41, 0.07, 29.35], [1.14, 0.07, 29.36], [1.14, 0.07, 27.08], [3.41, 0.07, 27.08], [3.41, 0.07, 24.8], [1.14, 0.07, 24.82], [1.12, 0.07, 22.51], [3.39, 0.06, 22.49], [3.4, 0.05, 20.16], [1.05, 0.09, 20.34], [1.14, 4.38, 31.52], [3.42, 4.38, 31.75], [3.41, 4.38, 29.35], [1.14, 4.38, 29.36], [1.14, 4.38, 27.08], [3.41, 4.38, 27.08], [3.42, 4.38, 24.8], [1.14, 4.38, 24.82], [1.15, 4.38, 22.51], [3.44, 4.38, 22.49], [3.42, 4.36, 20.16], [1.23, 4.4, 20.34], [3.42, 2.23, 31.52], [1.14, 2.23, 31.75], [1.14, 2.23, 29.35], [3.41, 2.23, 29.36], [3.41, 2.23, 27.08], [1.14, 2.23, 27.08], [1.13, 2.23, 24.8], [3.41, 2.23, 24.81], [3.38, 2.22, 22.49], [1.11, 2.23, 22.46], [0.99, 2.26, 19.95], [3.28, 2.19, 20.28], [3.42, 6.54, 31.52], [1.14, 6.54, 31.75], [1.14, 6.54, 29.35], [3.41, 6.54, 29.36], [3.41, 6.54, 27.08], [1.14, 6.54, 27.08], [1.14, 6.54, 24.8], [3.41, 6.54, 24.81], [3.44, 6.53, 22.49], [1.16, 6.54, 22.46], [1.28, 6.57, 19.95], [3.55, 6.5, 20.28]], "largest_force_eV_per_A": 0.019}, "run_times": ["structure search with the learned potential PET-MAD and D3 (96 atoms): 107 s on 16 vCPUs (Intel Xeon).", "r²SCAN+rVV10 relaxation of a slab in our DFT code, 2 runs (48 to 96 atoms): 33 to 164 s each on 16 vCPUs (AMD EPYC).", "r²SCAN+rVV10 single point of a slab in our DFT code, 2 runs (48 to 96 atoms): 52 to 193 s each on 16 vCPUs (AMD EPYC, Intel Xeon).", "r²SCAN+rVV10 relaxation of a slab in our DFT code (48 atoms): 274 s on 16 vCPUs (AMD EPYC).", "r²SCAN+rVV10 single point of a slab in our DFT code (48 atoms): 204 s on 16 vCPUs (AMD EPYC)."]}